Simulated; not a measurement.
{"film": "amorphous In–Ga–Zn oxide (In:Ga:Zn = 3:1:2)", "defect": "a doubly ionised oxygen vacancy", "series": "Oxygen vacancies in whole cells of amorphous In–Ga–Zn oxides, from film to film", "method": "Plane-wave PAW DFT in our DFT code, at the one k-point (¼, ¼, ¼) and at the film's own fixed lattice. r²SCAN found the structures, with the middle of a smooth cutoff at 330 eV in the searches and then at 540 eV. HSE06, DD-PBE0 and HISS are single points at those structures, at 510 eV. DD-PBE0 has 1/ε∞ = 0.26 of exact exchange, by the film's calculated ε∞, and HISS is a double range-separated hybrid. An even number of electrons was relaxed without spin, and then tested for a lower magnetic state in r²SCAN, but not in the hybrids. \"HSE06, relaxed\" has each structure converged again in HSE06. The search alone was at the k-point (½, ½, ½). A site is named by the metals about its O in the perfect film. A vacancy's site is the O's place that is left over when all O are matched to those by the least movement. The vacancy was relaxed at every O, and again with each near O halfway into it. Further starts came from a learned potential, which relaxed nine hard shakes at every O, and annealed the 16 lowest sites for 16 ps at up to 900 K. The neutral vacancy was relaxed at every O and about the lowest ionised forms, with metals drawn together, but had no anneal of its own, which may raise the level. A neutral form counts only if it keeps its electrons, though one that gives them to the conduction band may lie lower. A minimum or a hop wasn't kept if its atoms that move over 0.5 Å (16 or more, for a neutral form) form a chain across the cell, and so join their own images. A glass can relax for good when it's disturbed. So at low or limiting minima the defect was undone and the film relaxed, and any gain of over 0.05 eV was added back there, and at each minimum that is nearer to that film than to the first. That test can miss a gain, so a low site may still owe some of its depth to one. It can also find a gain that a form hadn't taken, which puts that form too high. A vacancy's O was put back in its own place and in other holes, 24 of them for the lowest sites. A minimum's chain across the cell was counted from the first film. But once the search had ended, up to two refused minima of charge +2 were tested further, if they lay over 0.05 eV under the lowest and had no chain as counted from a film that had relaxed for good. Each was kept if it stayed that low after more tests for a gain, and also after allowing for its change against plain vacancies in a cell four times as large. A gain that those tests found was also added back at any kept minimum that is nearer to its film than to every earlier one. The table's energies are r²SCAN single points at 540 eV on the search's structures. An O's lowest minimum may also be one that the search for hops came upon, and the low sites were searched hardest. The cell's lowest were relaxed again at 540 eV. A linear fit of ours, of the hybrids' energies to interatomic distances, then picked any further minima of charge +2 that a hybrid might put under the lowest, and up to three of those were converged too. One was passed over if it lay in another relaxed film, or if its own or a neighbour's undoing showed a gain in r²SCAN, or by that fit one of over half its depth in a hybrid. No value is the fit's. A formation energy has the Fermi level at the same method's conduction edge, with the atoms at rest, counts O from ½O₂ and H from ½H₂, and has Kumagai and Oba's correction for a charge's images, as the mean over the cell's converged structures at that charge. The level is the Fermi level at which the lowest forms that were found at the two charges tie, wherever they lie in the cell. It's counted from that edge, so one in the gap is negative. Lengths, charges and harmonic wavenumbers are r²SCAN's. In, Ga and Zn count as bonded to O within 2.65, 2.35 and 2.5 Å, and to H within 2.45, 2.2 and 2.25. A bond to O is broken or made if it passes that by 0.15 Å on both sides.", "film's_making": "The film is modelled by 7 cubic, periodic and stoichiometric cells of 168 atoms, with no surface and no hydrogen of their own. A learned potential cooled each from a melt, at 10 K/ps from 1,900 to 700 K, at no pressure. 1 more of this film's cells was dropped for beginning to crystallise. r²SCAN relaxed the cells to zero pressure, though a cube keeps a shear stress of about 1 GPa, and aged them: it put a vacancy (neutral, and +2) or a proton at each O, or a hydride beside each metal atom, relaxed, undid that and relaxed again, and kept any form that was over 0.04 eV lower with no O–O or metal–metal bond. A wider search can still find lower ones. A sputtered or ALD film isn't made so, and its structure may differ.", "known_errors": "In six cells of different compositions, r²SCAN's search for the ionised vacancy went on with more starts at every O, about 65% more hops and a longer anneal at 1,000 K, which lowered the lowest site in two, by 0.05 and 0.15 eV (2 and 10% of the long-range barrier). None of those cells was of lowered density. A minimum that is nearer to several relaxed films than to the first takes the greatest of their gains, which may be too much. At the search's own sites every method takes r²SCAN's gain, which the lowest has in about a third of the cells. Some of a site's depth in a hybrid may be a gain of the film's that r²SCAN lacks. The remaining tests were of defects at single sites in such films. Forms in five compositions were relaxed again in cells eight times as large, in r²SCAN at the lower cutoff and with no new search. Some bare vacancies then gave their electrons to the band, and fell by 0.4 to 1.5 eV (30% of r²SCAN's gap or more), so the small cell can hold forms that a film wouldn't. They were all three neutral ones whose filled level lay within 0.3 eV of the conduction edge, three of 13 from there to 0.7, and seven of nine at +1 within 0.6, but none of 13 deeper forms. With electrons kept at the defect, 39 levels moved by 0.05 eV (root mean square; 4% of that gap), and 81 formation energies by 0.06, but 20 others, in which more than five atoms move over 0.5 Å, by 0.18 (15%). At the same structures, 16 r²SCAN levels differed in VASP by 0.04 eV, and 40 formation energies by 0.07 (root mean squares; 3 and 5% of the gap). From each method's conduction edge, 29 levels lay on average 0.57 eV higher in r²SCAN than in the RPA with G₀W₀'s edge, and 0.40 higher in HSE06 (19 and 14% of G₀W₀'s gap). DD-PBE0's and HISS's differed from the RPA's by 2 and 5% of it (root mean squares), though their gaps are 17% wider.", "lab_check": "We found no measured thermodynamic level or formation energy of this defect in an amorphous film, so those and their trends with composition are unchecked. In crystalline ZnO, each method makes the vacancy deep, with no stable +1 charge, as is observed. Its filled level's depth there was 32% (1.0 eV) less than its absorption peak's energy in HSE06, which misses our bar of 0.8 eV, and 9 to 11% less in DD-PBE0 and HISS. With no bar set, 53 neutral vacancies' filled levels in amorphous InGaZnO₄ were compared with the mean optical depths of states in two sorts of transistor, which were put down to vacancies only by comparison with DFT. On average HSE06's were 17 and 31% too shallow, DD-PBE0's 36 and 13% too deep, and HISS's within 15%. HSE06's gap of amorphous InGaZnO₄ is 21% under measured ones, and DD-PBE0's and HISS's are 8 to 9% over.", "cell": {"name": "cell 7", "atoms": "In36 Ga12 Zn24 O96", "side_Å": 12.89, "film's_density_g/cm³": 6.19, "defects_per_cm³": "5e+20"}, "table_in_r²SCAN": {"columns": "the O that was taken out and its metals; after a plain relaxation, the O whose place is vacant, the furthest move of an atom in Å and the energy; and the energy of the lowest minimum that was found with the first O's place vacant. Energies are in eV, over the table's lowest.", "rows": ["72 In3 72 0.8 1.21 1.21", "73 InGaZn 73 1.1 1.01 1.01", "74 In3Zn 74 1.1 1.51 1.51", "75 In2Zn2 75 0.5 1.11 1.07", "76 In2GaZn 76 0.9 2.17 1.57", "77 In2GaZn 77 0.6 0.97 0.95", "78 In3Zn 78 1.0 1.11 0.73", "79 InGaZn2 79 0.7 3.40 2.92", "80 In4 80 1.4 1.18 1.04", "81 In3Zn 81 0.5 1.06 1.06", "82 InGaZn2 82 1.1 1.48 1.40", "83 InGaZn2 83 0.9 2.49 2.49", "84 In3Zn 84 0.6 1.21 1.21", "85 In2GaZn 159 1.9 1.22 2.12", "86 In4 86 0.8 1.69 1.62", "87 In3Zn 87 0.3 1.61 1.61", "88 In3Zn 88 0.6 2.05 2.05", "89 In2GaZn 89 1.2 1.25 1.10", "90 InGaZn2 90 0.5 1.22 0.96", "91 In3Zn 91 0.4 1.39 1.24", "92 InGaZn 92 1.1 1.16 1.16", "93 In2GaZn 93 0.6 0.74 0.49", "94 In2Zn2 94 1.1 1.82 1.82", "95 In4 98 1.6 0.99 1.37", "96 In2Ga 96 0.6 2.57 2.57", "97 In4 97 0.5 2.40 2.27", "98 In3 98 1.4 0.93 0.93", "99 In2GaZn 99 0.6 3.16 3.16", "100 In2Zn 100 0.6 1.97 1.97", "101 GaZn3 101 1.1 2.01 2.01", "102 In2Ga 102 0.8 1.76 1.68", "103 In4 103 0.4 1.61 1.61", "104 In4 104 0.7 1.98 1.98", "105 InGaZn2 105 1.3 1.49 1.49", "106 In3Zn 106 0.9 1.54 1.36", "107 In4 107 0.9 1.25 1.25", "108 In3Zn 108 0.9 1.54 1.50", "109 In3Zn 109 0.4 1.29 0.95", "110 In4 110 0.7 2.35 2.35", "111 In2Zn2 111 0.7 1.58 1.42", "112 In3Ga 131 1.7 0.48 0.90", "113 In2GaZn 113 1.0 2.14 2.14", "114 In3Zn 114 0.6 1.06 0.52", "115 In4 115 0.3 2.11 2.11", "116 In3Zn 116 0.7 2.12 2.12", "117 InGaZn 117 0.8 1.07 0.59", "118 In2Zn 142 2.3 0.23 none", "119 In2GaZn 119 1.4 1.60 1.53", "120 In4 80 1.6 1.18 1.82", "121 In3Zn 121 0.9 1.76 1.28", "122 InGaZn 122 0.9 3.06 3.01", "123 In2GaZn 123 1.3 1.74 1.73", "124 InZn3 124 1.0 1.13 1.11", "125 InGaZn2 125 0.9 2.07 1.03", "126 In3 126 0.7 1.86 1.86", "127 In3Zn 127 0.5 1.96 1.48", "128 In2GaZn 128 0.9 2.07 2.07", "129 InGa2 129 0.9 2.74 2.74", "130 In2Zn 130 1.0 2.34 2.34", "131 InGa2Zn 131 1.0 0.48 0.47", "132 In2Zn 132 0.5 1.37 1.37", "133 GaZn3 133 0.7 2.83 2.62", "134 In2Ga2 134 1.1 1.79 1.01", "135 In2Zn2 135 1.0 1.92 1.92", "136 InGaZn 136 0.7 1.77 1.03", "137 In3Zn 137 0.8 1.91 1.04", "138 InGaZn 138 1.0 2.01 1.86", "139 In2Zn2 139 0.8 1.08 0.74", "140 In3Zn 140 0.4 1.77 1.10", "141 InZn2 141 1.2 1.21 0.85", "142 Zn3 142 1.1 0.23 0.00", "143 InZn2 143 1.0 1.96 1.81", "144 InGa2 144 1.3 1.77 1.77", "145 In2Ga2 145 0.6 2.40 2.40", "146 In2Ga2 146 0.7 1.65 1.64", "147 In3Ga 147 1.0 2.27 2.27", "148 Ga3 148 1.3 1.65 1.64", "149 In2Zn 149 2.5 1.01 1.01", "150 In2Ga 150 1.0 1.45 1.45", "151 In2Zn2 151 1.0 2.04 2.04", "152 In3Zn 152 1.0 1.39 1.34", "153 In2Zn 153 0.8 1.01 1.01", "154 In2Zn2 154 0.8 2.29 0.94", "155 GaZn2 155 0.5 2.07 2.04", "156 In2Zn2 139 2.0 0.78 1.51", "157 In2Zn2 157 0.8 1.78 1.77", "158 InGaZn2 158 1.4 1.31 1.29", "159 GaZn2 159 0.9 1.64 1.22", "160 In2GaZn 93 1.9 0.84 none", "161 In3Zn 161 1.4 1.45 1.45", "162 In4 162 0.5 1.66 1.53", "163 InZn3 163 1.3 1.14 1.11", "164 In2Ga 164 0.9 2.04 1.96", "165 In3Zn 165 1.2 1.19 1.19", "166 InGaZn 166 0.8 1.93 1.91", "167 InGaZn 167 1.2 1.30 1.30"], "after_a_plain_relaxation": {"mean_eV": 1.62, "standard_deviation_eV": 0.6, "mean_by_metals_eV": {"In2Zn": "1.32 at 6 sites", "In3": "1.33 at 3 sites", "In3Zn": "1.52 at 19 sites", "In2Zn2": "1.60 at 9 sites", "In2GaZn": "1.63 at 11 sites", "InGaZn": "1.66 at 8 sites", "In4": "1.67 at 11 sites", "InGaZn2": "1.92 at 7 sites", "In2Ga2": "1.95 at 3 sites", "In2Ga": "1.96 at 4 sites"}}}, "cell's_gap_eV": {"r²SCAN": 1.17, "HSE06": 2.23, "DD-PBE0": 3.02, "HISS": 3.18, "HSE06, relaxed": 2.19}, "lowest_at_charge_+2": [{"site": "O 142 (Zn3)", "its_metals_in_the_perfect_film_(and_how_many_O_each_has)": "Zn at 1.86 Å (4 O), Zn at 1.92 Å (4 O), Zn at 1.96 Å (4 O)", "film's_change": {"furthest_move": "Zn by 1.53 Å", "move_over_0.5_Å": "3 Zn, 8 O, 1 Ga and 2 In", "bonds_broken": "6 In–O, 1 Ga–O and 5 Zn–O", "bonds_made": "3 In–O, 1 Ga–O and 6 Zn–O"}, "atoms_within_3.5_Å_xyz": "Zn 1.62 0.74 -0.46; O 1.01 -0.72 -1.78; O -0.33 2.45 -0.09; O -2.33 -0.44 1.24; O 0.57 -0.75 2.67; Zn 0.95 -2.54 -1.11; O 2.42 0.94 1.40; Zn -3.04 -0.30 -0.61; In -0.60 -0.40 -3.10; O -2.25 -1.16 -2.10; Ga 1.31 0.86 2.92; O 2.23 -2.49 0.43; Zn 1.13 -2.47 2.07; Zn -1.13 2.82 1.59; O 2.02 2.42 -1.45; O -0.50 1.68 -2.99; In -1.40 -1.18 2.97", "formation_energy_eV": {"r²SCAN": 1.45, "HSE06": 1.36, "DD-PBE0": 2.04, "HISS": 2.11, "HSE06, relaxed": 1.45}}, {"site": "O 142 (Zn3)", "its_metals_in_the_perfect_film_(and_how_many_O_each_has)": "Zn at 1.86 Å (4 O), Zn at 1.92 Å (4 O), Zn at 1.96 Å (4 O)", "film's_change": {"furthest_move": "Zn by 1.49 Å", "move_over_0.5_Å": "3 Zn, 9 O, 2 In and 1 Ga", "bonds_broken": "6 In–O and 5 Zn–O", "bonds_made": "2 In–O, 1 Ga–O and 7 Zn–O"}, "atoms_within_3.5_Å_xyz": "Zn 1.56 0.77 -0.50; O 0.95 -0.73 -1.84; O -0.26 2.43 -0.10; O -2.31 -0.43 1.29; O 0.59 -0.72 2.61; Zn 0.88 -2.53 -1.15; O 2.43 0.98 1.37; Zn -3.04 -0.23 -0.54; In -0.75 -0.63 -3.11; Ga 1.34 0.88 2.90; O -2.34 -1.27 -1.97; O 2.18 -2.47 0.39; Zn -1.08 2.79 1.59; O -0.56 1.53 -2.98; Zn 1.14 -2.46 2.06", "formation_energy_eV": {"r²SCAN": 1.46, "HSE06": 1.45, "DD-PBE0": 2.13, "HISS": 2.29, "HSE06, relaxed": 1.53}}, {"site": "O 142 (Zn3)", "its_metals_in_the_perfect_film_(and_how_many_O_each_has)": "Zn at 1.86 Å (4 O), Zn at 1.92 Å (4 O), Zn at 1.96 Å (4 O)", "film's_change": {"furthest_move": "Zn by 1.47 Å", "move_over_0.5_Å": "3 Zn, 7 O and 1 In", "bonds_broken": "3 In–O and 5 Zn–O", "bonds_made": "1 In–O and 5 Zn–O"}, "atoms_within_3.5_Å_xyz": "Zn 1.59 0.76 -0.53; O 0.99 -0.73 -1.86; O -0.24 2.44 -0.14; O -2.27 -0.33 1.27; O 0.62 -0.72 2.62; Zn 0.94 -2.53 -1.15; O 2.44 0.96 1.35; Zn -3.01 -0.16 -0.55; O -2.29 -1.21 -1.98; In -0.70 -0.64 -3.15; Ga 1.37 0.88 2.90; Zn -1.04 2.78 1.57; O 2.24 -2.49 0.40; Zn 1.13 -2.46 2.04; O -0.53 1.53 -3.01; In -1.34 -1.10 3.01", "formation_energy_eV": {"r²SCAN": 1.47, "HSE06": 1.45, "DD-PBE0": 2.14, "HISS": 2.28, "HSE06, relaxed": 1.54}}, {"site": "O 142 (Zn3)", "its_metals_in_the_perfect_film_(and_how_many_O_each_has)": "Zn at 1.86 Å (4 O), Zn at 1.92 Å (4 O), Zn at 1.96 Å (4 O)", "film's_change": {"furthest_move": "Zn by 1.55 Å", "move_over_0.5_Å": "4 Zn, 12 O, 1 Ga and 2 In", "bonds_broken": "8 In–O, 1 Ga–O and 5 Zn–O", "bonds_made": "4 In–O, 1 Ga–O and 7 Zn–O"}, "atoms_within_3.5_Å_xyz": "Zn 1.61 0.68 -0.51; O 1.03 -0.77 -1.77; O -0.38 2.46 -0.11; O -2.38 -0.42 1.16; O 0.53 -0.75 2.57; O 2.41 0.92 1.33; Zn 0.96 -2.56 -1.10; Zn -3.04 -0.28 -0.73; O -2.06 -1.06 -2.13; Ga 1.28 0.85 2.82; In -0.40 -0.35 -3.30; In -1.44 -1.18 2.85; O 2.26 -2.53 0.44; Zn 1.12 -2.49 2.06; O 1.99 2.38 -1.47; Zn -1.14 2.83 1.59", "formation_energy_eV": {"r²SCAN": 1.49, "HSE06": 1.35, "DD-PBE0": 2.03, "HISS": 2.03, "HSE06, relaxed": 1.45}}, {"site": "O 142 (Zn3)", "its_metals_in_the_perfect_film_(and_how_many_O_each_has)": "Zn at 1.86 Å (4 O), Zn at 1.92 Å (4 O), Zn at 1.96 Å (4 O)", "film's_change": {"furthest_move": "O by 1.41 Å", "move_over_0.5_Å": "3 O, 3 Zn and 1 In", "bonds_broken": "1 In–O and 2 Zn–O", "bonds_made": "1 In–O and 5 Zn–O"}, "atoms_within_3.5_Å_xyz": "Zn 1.71 0.59 -0.54; O -1.95 0.02 1.18; O 1.05 -0.78 -1.90; Zn -1.13 1.88 1.35; O 0.64 -0.77 2.67; O 2.43 0.90 1.33; Zn 0.98 -2.59 -1.21; Zn -2.98 -0.09 -0.63; O -0.58 3.04 -0.06; O -2.19 -1.09 -2.02; Ga 1.39 0.85 2.89; O 1.88 2.33 -1.44; In -0.60 -0.52 -3.23; O 2.25 -2.49 0.39; Zn 1.10 -2.52 2.01; O -0.55 1.60 -2.97; In -1.33 -1.11 3.01", "formation_energy_eV": {"r²SCAN": 1.63, "HSE06": 1.69, "DD-PBE0": 2.37, "HISS": 2.58, "HSE06, relaxed": 1.77}}], "lowest_at_charge_0,_from_223_starts": [{"site": "O 147 (In3Ga)", "trapped_electrons": {"of_the_highest_filled_level": "In with 4 O has 18% (and gains 0.59 e), In with 4 O has 13% (and gains 0.43 e)", "closest_of_those_metals": "In–In at 2.78 Å, against 3.27 in the perfect film"}, "film's_change": {"furthest_move": "Ga by 0.90 Å", "move_over_0.5_Å": "1 Ga", "bonds_broken": "1 Zn–O", "bonds_made": "1 Ga–O and 1 Zn–O"}, "atoms_within_3.5_Å_xyz": "In 0.85 1.57 -0.58; In 1.53 -0.32 1.34; In -1.58 -0.20 1.62; O -2.09 -1.55 0.09; O -0.01 -1.59 2.11; O 1.61 -0.14 -2.10; O -0.73 1.77 1.97; Ga -1.26 -2.11 -1.45; Zn 2.01 -2.01 -1.54; O 0.33 -2.93 -1.35; O 2.79 -1.66 0.26; O -0.52 2.91 -1.45; O -1.29 -1.07 -2.99; O -3.08 1.00 -1.31", "formation_energy_eV": {"r²SCAN": 2.97, "HSE06": 2.68, "DD-PBE0": 2.7, "HISS": 2.98, "HSE06, relaxed": 2.71}}, {"site": "O 139 (In2Zn2)", "trapped_electrons": {"of_the_highest_filled_level": "Zn with 2 O has 27% (and gains 0.68 e), Zn with 3 O has 22% (and gains 0.45 e)", "closest_of_those_metals": "Zn–Zn at 2.42 Å, against 3.17 in the perfect film"}, "film's_change": {"furthest_move": "Zn by 0.48 Å", "bonds_broken": "1 In–O and 1 Zn–O", "bonds_made": "1 Zn–O"}, "atoms_within_3.5_Å_xyz": "Zn -0.80 0.32 1.10; Zn 1.40 0.70 0.15; O 2.20 -0.73 -1.02; In -0.77 1.47 -2.03; In 0.61 -2.15 -1.50; O 1.21 1.87 -1.67; O 0.02 -0.49 -2.80; O -2.20 -1.09 1.47; O -2.55 0.67 -1.35; O -2.32 1.52 1.30; In -2.88 -1.47 -0.85; O 2.34 2.38 0.73; O -1.41 -2.74 -1.53", "formation_energy_eV": {"r²SCAN": 3.01, "HSE06": 2.76, "DD-PBE0": 2.78, "HISS": 3.03, "HSE06, relaxed": 2.77}}], "level_(+2/0)_from_the_conduction_edge_eV": {"r²SCAN": 0.76, "HSE06": 0.66, "DD-PBE0": 0.34, "HISS": 0.47, "HSE06, relaxed": 0.63}, "methods_agree_on_its_sign": true, "notes": ["The defect was undone at 79 minima of charge +2, and the film gained under 0.05 eV at each."], "run_times": ["rough r²SCAN relaxations of a search, in our DFT code, 90 runs (167 to 168 atoms): 68 to 634 s each on 8 vCPUs (AMD EPYC, Intel Xeon).", "relaxations with a learned potential, and not DFT, 2 runs (167 atoms): 58 to 62 s each on one shared H100.", "anneals by molecular dynamics, and relaxations with a learned potential, and not DFT, 2 runs (167 atoms): 322 to 404 s each on one shared H100.", "r²SCAN single points at the search's sites, with the search for lower states, in our DFT code, 7 runs (167 atoms): 31 to 106 s each on one H200.", "rough r²SCAN relaxations of a search, in our DFT code, 28 runs (167 atoms): 28 to 65 s each on one H200.", "r²SCAN relaxation and single point, in our DFT code, 11 runs (167 to 168 atoms): 12 to 24 s each on one H200.", "single points in HSE06, DD-PBE0, HISS, with the search for lower states, in our DFT code, 3 runs (167 atoms): 46 to 51 s each on one H100.", "HSE06 relaxation and single point, in our DFT code, 11 runs (167 to 168 atoms): 21 to 31 s each on one H200.", "single points in HSE06, DD-PBE0, HISS, with the search for lower states, in our DFT code, 21 runs (167 to 168 atoms): 38 to 67 s each on one H200.", "single points in r²SCAN, HSE06, DD-PBE0, HISS, with the search for lower states, in our DFT code (168 atoms): 132 s on one H200.", "single points in HSE06, with the search for lower states, in our DFT code (168 atoms): 43 s on one H200.", "the whole cell's rough r²SCAN force constants, by finite differences, in our DFT code, 18 runs (167 atoms): 126 to 177 s each on one H200.", "r²SCAN saddle search and single point, in our DFT code, 12 runs (167 atoms): 14 to 26 s each on one H200.", "HSE06 saddle search and single point, in our DFT code, 12 runs (167 atoms): 26 to 69 s each on one H200.", "the whole cell's rough r²SCAN force constants, by finite differences, in our DFT code, 2 runs (167 atoms): 140 to 162 s each on one H100.", "the molecule O₂ in each method, in our DFT code (2 atoms): 46 s on one H200.", "r²SCAN saddle search and single point, in our DFT code (167 atoms): 281 s on 8 vCPUs (AMD EPYC).", "HSE06 saddle search and single point, in our DFT code (167 atoms): 38 s on one H100."]}